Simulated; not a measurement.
{"formula": "SrCaCuTe3", "space_group": "Cmcm", "property": "plasma frequency and Fermi velocity", "method": {"name": "r²SCAN+rVV10", "program": "The DFT code and BoltzTraP2 26.3.1", "known_error": "In our tests on 28 metals, its plasma frequencies missed the measured ones by 13% in the median and were mostly too high, most of all in the magnets Fe and FeSn, at 1.7 and 2.6 times the measured."}, "notes": ["BoltzTraP2 interpolated the bands from 120 irreducible k-points. The sums over the Fermi surface are at 300 K, without spin–orbit coupling. The plasma frequency is Drude's, unscreened. All electrons are taken to have one mean free path λ, which isn't calculated. Correlations that make electrons heavier are left out."], "values": {"plasma_frequency_eV": 1.99, "rms_fermi_velocity_1e5_m_per_s": 2.89, "resistivity_times_mean_free_path_1e-16_ohm_m2": 37.3, "lowest_plasma_frequency_eV": 1.21, "highest_plasma_frequency_eV": 2.63, "resistivity_times_mean_free_path_along_best_axis_1e-16_ohm_m2": 22.7, "resistivity_times_mean_free_path_along_worst_axis_1e-16_ohm_m2": 92.2}, "structure": {"cell": {"a": 4.348, "b": 14.057, "c": 11.695}, "sites": [["Sr", "4c", 0, 0.2489, 0.25], ["Ca", "4a", 0, 0, 0], ["Cu", "4c", 0, 0.5351, 0.25], ["Te", "4c", 0, 0.9315, 0.25], ["Te", "8f", 0, 0.3514, 0.5715]], "relaxed_in": "r²SCAN+rVV10", "starting_structure": "a calculated one from the Alexandria database"}, "ground_state": {"method": "r²SCAN+rVV10", "program": "dft", "energy_above_hull_meV_per_atom": 101, "magnetic_order": "none"}, "notes_on_the_results": {"notes": ["The plasma frequency is 2.63 eV along a, 1.87 along b and 1.21 along c, with a root mean square of 1.99. On their own k-mesh, these sums have 0.54 states per eV and atom at the Fermi level.", "The resistivity times λ is 22.7 × 10⁻¹⁶ Ω m² along a, 39.4 along b and 92.2 along c, with a harmonic mean of 37.3."]}, "run_times": {"this_property": ["r²SCAN+rVV10 single point with band energies, 3 runs (12 atoms, 144 k-points): from 20 s (bands at 54 k-points) to 60 s (bands at 320 k-points) on 16 vCPUs (Intel Xeon), summing to 2.0 min.", "BoltzTraP2, band interpolation and Boltzmann transport, 2 runs (12 atoms, 7 bands): 2 s (54 irreducible k-points) and 2 s (120 irreducible k-points) on 4 vCPUs (Intel Xeon).", "Together these used 32 vCPU-minutes."]}}